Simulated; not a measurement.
{"formula": "ZrB2", "space_group": "P6/mmm", "property": "relaxed structure and ground state", "method": {"name": "revPBE+D3", "program": "dft", "in_general": "The crystal is relaxed with density functional theory in a plane-wave PAW code, using revPBE+D3, with spin. That is revPBE, a GGA functional, with the D3(BJ) correction for dispersion forces. DFT starts from a learned potential's guess (PET-MAD or PET-OMat) where that lies near the starting structure, and from the starting structure too where the guess goes far. A few collinear magnetic orders are tried wherever a moment survives, and the relaxation keeps the starting symmetry unless such an order lowers it. All this is at 0 K, for perfectly ordered crystals, without zero-point energy, spin–orbit coupling or a Hubbard U."}, "values": {"volume_Å3_per_atom": 9.89, "density_g_per_cm3": 6.31, "formation_energy_eV_per_atom": -1.149, "band_gap_eV": 0.0, "magnetic_order": "none"}, "structure": {"cell": {"a": 3.132, "c": 3.495}, "sites": [["Zr", "1a", 0, 0, 0], ["B", "2d", "1/3", "2/3", 0.5]], "relaxed_in": "revPBE+D3", "starting_structure": "a measured one from the Crystallography Open Database", "before_relaxation": {"space_group": "P6/mmm", "cell": {"a": 3.165, "c": 3.52}, "sites": [["Zr", "1a", 0, 0, 0], ["B", "2d", "1/3", "2/3", 0.5]]}}, "measured": ["Measured at an unlisted temperature: a = 3.165 Å and c = 3.520 Å (Inorganic Materials (USSR) 8, 669, 1972; COD 1510856). The relaxed volume is 2.8% smaller."], "notes_on_the_results": {"notes": ["Relaxed ZrB₂: space group P6/mmm, 3 atoms in the primitive cell, 9.89 Å³ per atom, 6.31 g/cm³", "Neighbours: Zr has 12 B at 2.51 Å and 8 Zr (6 at 3.13 and 2 at 3.49 Å). B has 3 B at 1.81 Å and 6 Zr at 2.51 Å.", "Formation energy: −1.149 eV per atom, from hcp Zr (space group P6_3/mmc) and α-rhombohedral B (space group R-3m).", "Magnetism: no moments. No lower state came from starting with parallel spins.", "Band gap (revPBE+D3): none, so it is a metal. Its electrons could fill whole bands, but these overlap the next by at least 1.13 eV. The density of states at the Fermi level, averaged over about 0.1 eV, is 0.09 per eV per atom."]}, "run_times": {"this_calculation": ["revPBE+D3 single point, 4 runs (3 atoms): from 1 s (7×7×7 k-mesh, spin-polarised) to 3 s (1,210 k-points, spin-polarised, light settings) on 4 vCPUs (AMD EPYC), summing to 6 s.", "revPBE+D3 relaxation, 2 runs (3 atoms, 6 steps): 8 s (1,584 k-points) and 17 s (8,379 k-points) on 4 vCPUs.", "revPBE+D3 single point with band energies (3 atoms, 1,859 k-points, bands at 500 k-points): 2 s on 4 vCPUs (AMD EPYC).", "s-dftd3, D3 dispersion energies at several volumes (3 atoms): 1 s on 4 vCPUs (AMD EPYC).", "Together these used 2.3 vCPU-minutes."]}}